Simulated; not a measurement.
{"formula": "Sc2Pd2Au", "space_group": "P4/mbm", "property": "optical response and colour of a metal", "method": {"name": "r²SCAN", "program": "dft", "known_error": "In our tests on 21 metals, its reflectance near 633 nm missed the measured one by 4 percentage points in the median, but by 19 to 28 in copper, TiN and AuAl₂, and in an earlier test by 38 in VN."}, "notes": ["The spectrum is that of independent particles, without local fields or spin–orbit coupling. The free electrons' damping isn't calculated, but taken as 0.1 eV. The transitions between bands are smeared by 0.1 eV, and their lifetimes, which would smooth peaks and dips, are left out.", "A reflectance is a flat surface's at normal incidence, and the colour is that of its mirror reflection in daylight. They and ε are means over polarisations. The film is free-standing and has that mean ε, and the sunlight is AM1.5G. The sphere is far smaller than the wavelength, and a value for a range is a mean over photon energy.", "r²SCAN puts the filled d bands of Au too high, so any transitions from them begin too low, in a true metal by some tenths of an eV.", "The lowest plasmon is taken as the first energy at which ε₁ rises through zero with an ε₂ under 2, or under 5 if that zero is sharp. The strongest peak of energy loss can lie far higher. Over 8 eV ε₁ often grazes zero, so the plasmon can be many eV wide, and another zero could have counted. Its energy hasn't been tested against measurement."], "values": {"unscreened_plasma_energy_of_free_electrons_eV": 4.02, "least_unscreened_plasma_energy_over_polarisations_eV": 3.9, "polarisation_of_plasmon_and_onset": "none, as they are those of the mean ε", "lowest_plasmon_eV": 10.84, "interband_onset_eV": null, "reflectance_percent": {"450 nm": 44, "550 nm": 43, "633 nm": 49, "650 nm": 49}, "permittivity_at_633_nm": {"ε1": -1.5, "ε2": 13}, "interband_ε2": {"0.5 eV": 83, "0.75 eV": 35, "1 eV": 26, "1.25 eV": 22, "1.5 eV": 17, "2 eV": 12, "3 eV": 13, "5 eV": 8.3}, "plasmonic_quality_−ε1/ε2_at_633_nm": 0.12, "colour_CIELAB": {"L*": 72, "a*": 3, "b*": 1, "C*": 4}, "sunlight_absorbed_by_an_opaque_piece_percent": 42, "daylight_through_a_10_nm_film_percent": 36, "width_of_hyperbolic_range_eV": 0.0, "absorption_of_a_small_sphere_in_water_um2_per_um3": {"400 to 700 nm": 19, "700 to 1350 nm": 7.1}, "mean_interband_ε2_from_800_to_2500_nm": 32}, "structure": {"cell": {"a": 7.357, "c": 3.351}, "sites": [["Sc", "4g", 0.1718, 0.6718, 0], ["Pd", "4h", 0.369, 0.869, 0.5], ["Au", "2b", 0, 0, 0.5]], "relaxed_in": "r²SCAN", "starting_structure": "a calculated one from the Alexandria database"}, "ground_state": {"method": "r²SCAN", "program": "dft", "energy_above_hull_meV_per_atom": 55, "magnetic_order": "none"}, "notes_on_the_results": {"notes": ["The free electrons' plasma energy is 4.02 eV (3.9 across c and 4.2 along c). The mean ε₁ first rises through zero at 2.15 eV, but with an ε₂ of 12 that is too damped to count as a plasmon. The lowest zero that is sharp, or has little loss, is the plasmon at 10.84 eV.", "The mean ε₂ of the transitions between bands is already over 1 at 0.3 eV, the lowest energy that is looked at, so no onset is given. A clear window, in which it stays under 1 just above the plasmon, is looked for only where the plasmon lies under 5 eV.", "At 633 nm, depending on the polarisation, it reflects 47% across c and 52% along c, a contrast of 5 points.", "The absorption of a small sphere of it in water has no strong, clear peak between 0.5 and 5 eV, but rises to 61 μm² per μm³ by 5 eV. The sphere's plasmon needs ε₁ near −3.5 and a small ε₂.", "From 2.99 eV to 4.38 eV, ε₁ is negative for one polarisation and positive for another, and that is the widest of several such stretches. But to count as hyperbolic it has to be larger in size than ε₂ in both, and no such range is 0.05 eV wide. Within that stretch it comes nearest at 3.60 eV, where ε is 2.6 + 10i across c and −2.6 + 9.3i along c."]}, "run_times": {"this_property": ["r²SCAN single point with independent-particle optics (10 atoms, 350 k-points, 175-point k-mesh for the optics, 174 bands, k·p interpolation between the k-points): 83 s on 4 vCPUs (Intel Xeon)."]}}